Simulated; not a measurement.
{"formula": "Ti6C5F", "space_group": "C2/m", "property": "relaxed structure and formation energy", "method": {"name": "r²SCAN", "program": "dft", "known_error": "On alloys and other crystals with few anions or none in our tests, it missed measured formation enthalpies by 0.05 eV per atom and volumes by 1.5% on average. Its competing phases and elements may have used any of our builds. Put on one zero, their energies agreed within 0.13 meV per atom in nine of ten, but about one magnetic run in fifty ended in another state."}, "notes": ["A learned potential took the relaxation's first steps, and DFT finished it. No distortion of lower symmetry was looked for, except any that an order of spins or orbitals brings, so the crystal may be unstable against one.", "The hull is built from a list of measured and predicted phases of these elements, in the same method. Most of those were relaxed by a learned potential and then loosely by DFT, which in a few left the potential's cell as it was.", "In our tests the cohesive energies of 22 transition metals missed by 0.4 eV per atom on average, and a compound carries its elements' errors in proportion.", "The states at the Fermi level are averaged over about 0.1 eV.", "A label such as Ti1 counts that element's sites, in the structure's order.", "The formation energy is relative to ω-Ti (lower in r²SCAN than its usual form), graphite and F₂ molecules.", "Our list of phases has no other structure of this formula, so none was compared."], "values": {"formation_energy_eV_per_atom": -1.275, "energy_above_hull_meV_per_atom": 11, "cohesive_energy_eV_per_atom": 6.86, "band_gap_eV": 0.0, "states_at_fermi_level_per_eV_per_atom": 0.32, "unenhanced_sommerfeld_coefficient_mJ_per_K2_per_mol_of_atoms": 0.76, "density_g_per_cm3": 4.87, "volume_Å3_per_atom": 10.4, "magnetic_order": "none", "dimensions_of_bonding": 3, "is_polar": false, "nearest_neighbours_Å": {"Ti–C": 2.02, "Ti–F": 2.32}, "neighbours": {"Ti1": "5 C (1 at 2.02, 2 at 2.17 and 2 at 2.19 Å) and 1 F at 2.36 Å [TiC₅F octahedron, uneven bonds, angles 85 to 95°]", "Ti2": "5 C at 2.06 to 2.23 Å and 1 F at 2.32 Å [TiC₅F octahedron, uneven bonds, angles 85 to 94°]", "C1": "6 Ti (2 at 2.02 and 4 at 2.22 Å)", "C2": "6 Ti (2 at 2.06, 2 at 2.17 and 2 at 2.23 Å)", "C3": "6 Ti (2 at 2.15, 2 at 2.16 and 2 at 2.19 Å)", "F": "6 Ti (4 at 2.32 and 2 at 2.36 Å)"}, "shortest_distances_of_other_pairs_Å": {"Ti–Ti": 2.93}, "lowest_mixture_of_other_formulas": [{"formula": "Ti6C5", "space_group": "C2/m", "share_of_atoms": 0.458, "formation_energy_eV_per_atom": -0.984, "structure_is_from": "Alexandria"}, {"formula": "Ti3C2F2", "space_group": "P-3m1", "share_of_atoms": 0.292, "formation_energy_eV_per_atom": -2.023, "structure_is_from": "our own calculations"}, {"formula": "TiC", "space_group": "Fm-3m", "share_of_atoms": 0.25, "formation_energy_eV_per_atom": -0.98, "structure_is_from": "the Materials Project"}], "energy_above_that_mixture_meV_per_atom": 11}, "structure": {"cell": {"a": 5.364, "b": 9.257, "c": 5.344, "beta": 109.83}, "sites": [["Ti", "4i", 0.231, 0, 0.7689], ["Ti", "8j", 0.2337, 0.1798, 0.242], ["C", "2a", 0, 0, 0], ["C", "4g", 0, 0.3356, 0], ["C", "4h", 0, 0.1672, 0.5], ["F", "2d", 0, 0.5, 0.5]], "relaxed_in": "r²SCAN", "before_relaxation": {"source": "a guess, made by putting other elements into another crystal's structure, and relaxing or resizing it with learned potentials", "space_group": "C2/m", "cell": {"a": 5.367, "b": 9.27, "c": 5.338, "beta": 109.79}, "sites": [["Ti", "4i", 0.2308, 0, 0.7678], ["Ti", "8j", 0.2344, 0.1799, 0.2423], ["C", "2a", 0, 0, 0], ["C", "4g", 0, 0.3362, 0], ["C", "4h", 0, 0.1666, 0.5], ["F", "2d", 0, 0.5, 0.5]]}}, "notes_on_the_results": {"notes": ["Through its 5 C and 1 F, each Ti shares edges with 12 Ti, and corners with 6 Ti (Ti–C/F–Ti 173 to 180°).", "The relaxed crystal is itself among the listed phases, one built by analogy with a form of Ti₆C₅H.", "No lower state came from starting with parallel spins."]}, "run_times": {"relaxation_and_ground_state": ["The learned potential PET-MAD, first guess at the structure, which DFT may not use (12 atoms): 9 s on 4 vCPUs (AMD EPYC).", "r²SCAN single point, 2 runs (12 atoms): 10 s (294 k-points, light settings) and 13 s (80 k-points, spin-polarised) on 4 vCPUs (AMD EPYC).", "r²SCAN single point, 3 runs (12 atoms): from 8 s to 9 s (both of those: 294 k-points, spin-polarised, light settings) on 16 vCPUs (AMD EPYC), summing to 25 s.", "r²SCAN relaxation, 2 runs (12 atoms): 8 s (288 k-points, 5 steps) and 15 s (9×9×9 k-mesh, 4 steps) on 16 vCPUs (AMD EPYC).", "r²SCAN single point with band energies (12 atoms, 360 k-points, bands at 476 k-points): 14 s on 16 vCPUs (AMD EPYC).", "Together these used 19 vCPU-minutes."]}}